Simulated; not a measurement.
{"formula": "Ac2IF5", "space_group": "Immm", "property": "relaxed structure and formation energy", "method": {"name": "r²SCAN", "program": "dft", "known_error": "On oxides and halides in our tests, it missed measured formation enthalpies by 0.07 eV per atom and volumes by 1% on average."}, "notes": ["A learned potential took the relaxation's first steps, and DFT finished it. No distortion of lower symmetry was looked for, except any that an order of spins or orbitals brings, so the crystal may be unstable against one.", "The values with spin–orbit coupling rest on a further run, with no atom moved. All the others leave it out.", "The hull is built from a list of measured and predicted phases of these elements, in the same method. Most of those were relaxed by a learned potential and then loosely by DFT, which in a few left the potential's cell as it was.", "A label such as F1 counts that element's sites, in the structure's order.", "The formation energy is relative to fcc Ac, solid I₂ and F₂ molecules.", "Our list of phases has no other structure of this formula, so none was compared.", "Actinium has no stable isotope, so this crystal is radioactive.", "The gap of a halide in r²SCAN is typically 25 to 35% too narrow, by our tests.", "With spin–orbit coupling a gap in r²SCAN is usually too narrow, so it needn't be nearer the real one than the gap without."], "structure": {"cell": {"a": 4.297, "b": 7.404, "c": 10.623}, "sites": [["Ac", "4i", 0, 0, 0.2772], ["I", "2b", 0, 0.5, 0.5], ["F", "2c", 0.5, 0.5, 0], ["F", "8l", 0, 0.3183, 0.1903]], "relaxed_in": "r²SCAN", "before_relaxation": {"source": "a calculated one from the Alexandria database", "space_group": "Immm", "cell": {"a": 4.306, "b": 7.458, "c": 10.678}, "sites": [["Ac", "4i", 0, 0, 0.2775], ["I", "2b", 0, 0.5, 0.5], ["F", "2c", 0.5, 0.5, 0], ["F", "8l", 0, 0.3181, 0.1906]]}}, "values": {"formation_energy_eV_per_atom": -4.101, "energy_above_hull_meV_per_atom": 38, "cohesive_energy_eV_per_atom": 5.69, "band_gap_eV": 5.33, "gap_is_direct": true, "least_direct_gap_eV": 5.33, "density_g_per_cm3": 6.64, "volume_Å3_per_atom": 21.13, "magnetic_order": "none", "formation_energy_with_spin_orbit_eV_per_atom": -4.093, "band_gap_with_spin_orbit_eV": 5.14, "least_direct_gap_with_spin_orbit_eV": 5.14, "dimensions_of_bonding": 3, "is_polar": false, "nearest_neighbours_Å": {"Ac–F": 2.37, "I–F": 3.55}, "neighbours": {"Ac": "7 F (1 at 2.37, 2 at 2.53 and 4 at 2.56 Å) and 2 I at 3.65 Å [2 more I at 4.39 Å]", "I": "4 F at 3.55 Å and 4 Ac at 3.65 Å", "F1": "2 Ac at 2.37 Å (180° apart)", "F2": "3 Ac (1 at 2.53 and 2 at 2.56 Å)"}, "lowest_mixture_of_other_formulas": [{"formula": "AcF3", "space_group": "P6_3cm", "share_of_atoms": 0.5, "formation_energy_eV_per_atom": -4.577, "structure_is_by_analogy": true}, {"formula": "AcIF2", "space_group": "P-3m1", "share_of_atoms": 0.5, "formation_energy_eV_per_atom": -3.702, "structure_is_by_analogy": true}], "energy_above_that_mixture_meV_per_atom": 38}, "notes_on_the_results": {"notes": ["Through its 2 I and 7 F, Ac shares faces with 2 Ac, edges with 5 Ac, and corners with 3 Ac.", "No moments survive from a start with parallel spins.", "The band gap is direct, at Γ."]}, "run_times": {"relaxation_and_ground_state": ["The learned potential PET-MAD, first guess at the structure, which DFT may not use (8 atoms): 9 s on 4 vCPUs (AMD EPYC).", "r²SCAN single point, 3 runs (8 atoms): from 6 s (45 k-points) to 22 s (72 k-points, spin-polarised) on 4 vCPUs (Intel Xeon), summing to 43 s.", "r²SCAN relaxation (8 atoms, 72 k-points, 5 steps): 20 s on 4 vCPUs (Intel Xeon).", "r²SCAN single point with band energies, 2 runs (8 atoms, 72 k-points): 7 s (bands at 4 k-points) and 19 s (bands at 75 k-points) on 4 vCPUs (Intel Xeon).", "r²SCAN+SOC single point with band energies (8 atoms, 45 k-points, bands at 8 k-points): 27 s on 4 vCPUs (AMD EPYC).", "r²SCAN+SOC single point with band energies (8 atoms, 45 k-points, with a search for the band edges over many further k-points): 42 s on 16 vCPUs (AMD EPYC).", "Together these used 20 vCPU-minutes."]}}